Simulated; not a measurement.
{"formula": "LaMgZn2Ge2", "space_group": "P-3m1", "property": "optical response and colour of a metal", "method": {"name": "r²SCAN", "program": "dft", "known_error": "In our tests on 21 metals, its reflectance near 633 nm missed the measured one by 4 percentage points in the median, but by 19 to 28 in copper, TiN and AuAl₂, and in an earlier test by 38 in VN."}, "notes": ["The spectrum is that of independent particles, without local fields or spin–orbit coupling. The free electrons' damping isn't calculated, but taken as 0.1 eV. The transitions between bands are smeared by 0.1 eV, and their lifetimes, which would smooth peaks and dips, are left out.", "A reflectance is a flat surface's at normal incidence, and the colour is that of its mirror reflection in daylight. They and ε are means over polarisations. The film is free-standing and has that mean ε, and the sunlight is AM1.5G. The sphere is far smaller than the wavelength, and a value for a range is a mean over photon energy. The dip is the lowest clear local minimum from 390 to 750 nm, and its place is only rough.", "r²SCAN misplaces the f levels of La, so the transitions from or to them are unreliable.", "The lowest plasmon is taken as the first energy at which ε₁ rises through zero with an ε₂ under 2, or under 5 if that zero is sharp. The strongest peak of energy loss can lie far higher. Over 8 eV ε₁ often grazes zero, so the plasmon can be many eV wide, and another zero could have counted. Its energy hasn't been tested against measurement."], "values": {"unscreened_plasma_energy_of_free_electrons_eV": 5.21, "least_unscreened_plasma_energy_over_polarisations_eV": 3.36, "polarisation_of_plasmon_and_onset": "across c", "lowest_plasmon_eV": 13.87, "interband_onset_eV": null, "reflectance_percent": {"450 nm": 54, "550 nm": 50, "633 nm": 53, "650 nm": 53}, "permittivity_at_633_nm": {"ε1": 2.0, "ε2": 21}, "dip_in_reflectance": {"wavelength_nm": 530, "reflectance_percent": 50}, "interband_ε2": {"0.5 eV": 27, "0.75 eV": 23, "1 eV": 25, "1.25 eV": 24, "1.5 eV": 22, "2 eV": 21, "3 eV": 21, "5 eV": 9.3}, "colour_CIELAB": {"L*": 77, "a*": 3, "b*": -3, "C*": 4}, "sunlight_absorbed_by_an_opaque_piece_percent": 42, "daylight_through_a_10_nm_film_percent": 23, "width_of_hyperbolic_range_eV": 0.0, "absorption_of_a_small_sphere_in_water_um2_per_um3": {"400 to 700 nm": 12, "700 to 1350 nm": 5.6}, "mean_interband_ε2_from_800_to_2500_nm": 24}, "structure": {"cell": {"a": 4.407, "c": 7.089}, "sites": [["La", "1a", 0, 0, 0], ["Mg", "1b", 0, 0, 0.5], ["Zn", "2d", "1/3", "2/3", 0.3216], ["Ge", "2d", "1/3", "2/3", 0.7242]], "relaxed_in": "r²SCAN", "starting_structure": "a calculated one from the Alexandria database"}, "ground_state": {"method": "r²SCAN", "program": "dft", "energy_above_hull_meV_per_atom": 60, "magnetic_order": "none"}, "notes_on_the_results": {"notes": ["The free electrons' plasma energy is 5.21 eV (5.9 across c and 3.4 along c). The plasmon is given for light polarised across c, where the crystal conducts best. That polarisation's ε₁ first rises through zero at 1.76 eV, but with an ε₂ of 21 that is too damped to count as a plasmon. The lowest zero that is sharp, or has little loss, is the plasmon at 13.87 eV.", "Up to 8 eV, the mean ε₂ of the transitions between bands has a local peak of 22 at 2.8 eV. For light polarised across c, the ε₂ of the transitions between bands is already over 1 at 0.3 eV, the lowest energy that is looked at, so no onset is given. A clear window, in which it stays under 1 just above the plasmon, is looked for only where the plasmon lies under 5 eV.", "At 633 nm, depending on the polarisation, it reflects 54% across c and 52% along c, a contrast of 3 points by the unrounded values.", "The absorption of a small sphere of it in water has no strong, clear peak between 0.5 and 5 eV, but rises to 54 μm² per μm³ by 5 eV. The sphere's plasmon needs ε₁ near −3.5 and a small ε₂.", "From 0.86 eV to 1.75 eV, ε₁ is negative for one polarisation and positive for another, and that is the widest of several such stretches. But to count as hyperbolic it has to be larger in size than ε₂ in both, and no such range is 0.05 eV wide. Within that stretch it comes nearest at 1.11 eV, where ε is −8.8 + 28i across c and 6.6 + 21i along c."]}, "run_times": {"this_property": ["r²SCAN single point with independent-particle optics (6 atoms, 600 k-points, 85 bands, k·p interpolation between the k-points): 59 s on 4 vCPUs (AMD EPYC)."]}}